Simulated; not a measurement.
{"formula": "LaYGe", "space_group": "Cm", "property": "magnetic ground state among collinear orders", "method": {"name": "r²SCAN", "program": "dft", "known_error": "On metals with no moment on V to Ni or in an f shell in our tests, it told rightly whether a magnet has a net moment or is an antiferromagnet in 4 of 7, gave moments to 7 of 18 that have no magnetic order, and made weak magnets' moments several times too large. Its competing phases and elements may have used any of our builds. Put on one zero, their energies agreed within 0.13 meV per atom in nine of ten, but about one magnetic run in fifty ended in another state."}, "caution": "Some of these results are doubtful; see the notes after them.", "structure": {"cell": {"a": 12.065, "b": 4.315, "c": 6.693, "beta": 91.5}, "sites": [["La", "2a", 0, 0, 0], ["La", "2a", 0.2957, 0, 0.7595], ["Y", "2a", 0.0019, 0, 0.4877], ["Y", "2a", 0.7139, 0, 0.2805], ["Ge", "2a", 0.3779, 0, 0.2562], ["Ge", "2a", 0.6118, 0, 0.7286]], "relaxed_in": "r²SCAN", "starting_structure": "a calculated one from the Alexandria database"}, "values": {"magnetic_order": "none", "kind_of_order_is_decided_in_this_method": true, "net_moment_μB_per_formula_unit": 0.0}, "ground_state": {"method": "r²SCAN", "program": "dft", "energy_above_hull_meV_per_atom": 98}, "notes_on_the_results": {"notes": ["Another structure of this formula, one built by analogy with a form of LaScGe, in space group I4/mmm, lies 62 meV per atom below the crystal.", "No lower state came from starting with parallel or opposed spins."]}}